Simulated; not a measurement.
{"formula": "Ba3Ir3In", "space_group": "Cmcm", "property": "optical response and colour of a metal", "method": {"name": "r²SCAN", "program": "dft", "known_error": "In our tests on 21 metals, its reflectance near 633 nm missed the measured one by 4 percentage points in the median, but by 19 to 28 in copper, TiN and AuAl₂, and in an earlier test by 38 in VN."}, "notes": ["The spectrum is that of independent particles, without local fields or spin–orbit coupling. The free electrons' damping isn't calculated, but taken as 0.1 eV. The transitions between bands are smeared by 0.1 eV, and their lifetimes, which would smooth peaks and dips, are left out.", "A reflectance is a flat surface's at normal incidence, and the colour is that of its mirror reflection in daylight. They and ε are means over polarisations. The film is free-standing and has that mean ε, and the sunlight is AM1.5G. The sphere is far smaller than the wavelength, and a value for a range is a mean over photon energy.", "The lowest plasmon is taken as the first energy at which ε₁ rises through zero with an ε₂ under 2, or under 5 if that zero is sharp. The strongest peak of energy loss can lie far higher. Over 8 eV ε₁ often grazes zero, so the plasmon can be many eV wide, and another zero could have counted. Its energy hasn't been tested against measurement."], "values": {"unscreened_plasma_energy_of_free_electrons_eV": 2.31, "least_unscreened_plasma_energy_over_polarisations_eV": 1.61, "polarisation_of_plasmon_and_onset": "along a", "lowest_plasmon_eV": 10.74, "interband_onset_eV": null, "reflectance_percent": {"450 nm": 45, "550 nm": 44, "633 nm": 45, "650 nm": 45}, "permittivity_at_633_nm": {"ε1": 4.5, "ε2": 15}, "interband_ε2": {"0.5 eV": 32, "0.75 eV": 32, "1 eV": 21, "1.25 eV": 18, "1.5 eV": 18, "2 eV": 15, "3 eV": 12, "5 eV": 5.5}, "colour_CIELAB": {"L*": 73, "a*": 1, "b*": 0, "C*": 1}, "sunlight_absorbed_by_an_opaque_piece_percent": 51, "daylight_through_a_10_nm_film_percent": 31, "width_of_hyperbolic_range_eV": 0.0, "absorption_of_a_small_sphere_in_water_um2_per_um3": {"400 to 700 nm": 15, "700 to 1350 nm": 6.0}, "mean_interband_ε2_from_800_to_2500_nm": 24}, "structure": {"cell": {"a": 4.587, "b": 11.758, "c": 14.456}, "sites": [["Ba", "4c", 0, 0.0173, 0.25], ["Ba", "8f", 0, 0.2742, 0.6093], ["Ir", "4c", 0, 0.3413, 0.25], ["Ir", "8f", 0, 0.433, 0.0939], ["In", "4a", 0, 0, 0]], "relaxed_in": "r²SCAN", "starting_structure": "a calculated one from the Alexandria database"}, "ground_state": {"method": "r²SCAN", "program": "dft", "energy_above_hull_meV_per_atom": 98, "magnetic_order": "none"}, "notes_on_the_results": {"notes": ["The free electrons' plasma energy is 2.31 eV (2.7 along a, 1.6 along b and 2.5 along c). The plasmon is given for light polarised along a, where the crystal conducts best. That polarisation's ε₁ first rises through zero at 1.12 eV, but with an ε₂ of 21 that is too damped to count as a plasmon. The lowest zero that is sharp, or has little loss, is the plasmon at 10.74 eV.", "For light polarised along a, the ε₂ of the transitions between bands is already over 1 at 0.3 eV, the lowest energy that is looked at, so no onset is given. A clear window, in which it stays under 1 just above the plasmon, is looked for only where the plasmon lies under 5 eV.", "At 633 nm, by axis, ε is 6.1 + 15i along a, 7.8 + 14i along b and −0.46 + 15i along c. Depending on the polarisation, it reflects 45% along a, 42% along b and 49% along c, a contrast of 8 points by the unrounded values.", "The absorption of a small sphere of it in water has no strong, clear peak between 0.5 and 5 eV, but rises to 86 μm² per μm³ by 5 eV. The sphere's plasmon needs ε₁ near −3.5 and a small ε₂.", "From 2.66 eV to 3.73 eV, ε₁ is negative for one polarisation and positive for another, and that is the widest of several such stretches. But to count as hyperbolic it has to be larger in size than ε₂ in both, and no such range is 0.05 eV wide. Within that stretch it comes nearest at 3.20 eV, where ε is 1.9 + 13i along a, 4.8 + 13i along b and −4.1 + 11i along c."]}, "run_times": {"this_property": ["r²SCAN single point with independent-particle optics (14 atoms, 180 k-points, 261 bands, k·p interpolation between the k-points): 13 min on 4 vCPUs (Intel Xeon)."]}}